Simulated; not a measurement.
{"formula": "Li3TmBi2Se6", "space_group": "C2/m", "property": "orbital make-up of the electronic states", "method": {"name": "r²SCAN, with Löwdin's projections of the states", "program": "our DFT code", "known_error": "In our tests on 61 crystals, our DFT code and VASP agreed within 0.05 eV on a centre and 1 point on a share nine times in ten, but another choice of orbitals often changes a share by 10 to 60% of itself, and typically moves a centre by 0.1 eV, or by 0.3 for an early metal's d and 0.7 for a metal's p."}, "notes": ["Our DFT code projects the states on free atoms' orbitals, made orthogonal by Löwdin's method, and our own script averages over energy, so counts and shares are approximate.", "A shell's centre is the mean energy of the middle 80% of its filled states, over all its element's atoms, and its marks are the means around their 10% and 90% points. Its count includes its share of the bonds, so a formally empty shell has one too.", "Energies are from the valence-band top, and states are counted down to −17 eV. A shell may have gaps between its marks, so its centre is a mean and needn't be a level. Weight in a distant band can pull a mark far out, and the centre too.", "The shares of the highest filled and the lowest empty state are means over any states that are degenerate with them. Those within 0.3 eV can differ, since a flatter band nearby can outweigh that state.", "The rest of the states lies in shells that aren't named, such as most elements' outer s, or in no orbital, as between the atoms. Most metals' empty p shells aren't projected on, so their neighbours' counts and shares take in part of that weight.", "The d shell of Tm is wide enough to take in part of the neighbours' states, so its weight in the filled states can be too high.", "These states are calculated without spin–orbit coupling, which would split Bi 6p and Se 4p.", "The remaining notes are on the crystal's structure and ground state.", "Tm is calculated as trivalent, with its 4f electrons held in the core, so their moment and levels are left out. Its PAW file is pslibrary's, regenerated with an added f projector that was set by agreement with VASP.", "Tm's empty 4f level may really lie below the conduction band, and narrow the gap.", "Without spin–orbit coupling, the gap in r²SCAN of a compound of Pb, Bi or Po can be far wider than the real one, as it is in PbTe and Bi₂Te₃.", "With spin–orbit coupling a gap in r²SCAN is usually too narrow, so it needn't be nearer the real one than the gap without.", "The ground state's values with spin–orbit coupling are our DFT code's without it, plus the changes that VASP finds in r²SCAN, since our DFT code can't add it with our PAW files that hold 4f electrons in the core."], "caution": "The crystal's structure or ground state is in some doubt; see the notes after the results.", "structure": {"cell": {"a": 7.081, "b": 12.288, "c": 6.964, "beta": 109.81}, "sites": [["Li", "2a", 0, 0, 0], ["Li", "4g", 0, 0.3216, 0], ["Tm", "2d", 0, 0.5, 0.5], ["Bi", "4h", 0, 0.1652, 0.5], ["Se", "4i", 0.2617, 0, 0.7562], ["Se", "8j", 0.247, 0.3386, 0.7571]], "relaxed_in": "r²SCAN", "starting_structure": "a calculated one from the Alexandria database"}, "values": {"filled_shells": {"Tm 5d": {"electrons_per_atom": 1.8, "centre_eV": null, "lower_mark_eV": null, "upper_mark_eV": -1.1}, "Bi 6s": {"electrons_per_atom": 2.0, "centre_eV": -10.1, "lower_mark_eV": -13.5, "upper_mark_eV": -2.9}, "Bi 6p": {"electrons_per_atom": 2.2, "centre_eV": null, "lower_mark_eV": null, "upper_mark_eV": -2.2}, "Se 4p": {"electrons_per_atom": 4.8, "centre_eV": -2.15, "lower_mark_eV": -4.0, "upper_mark_eV": -0.8}}, "shares_within_0.3_eV_of_the_valence_band_top_percent": {"Se 4p": 83, "Bi 6s": 11, "Tm 5d": 3, "Bi 6p": 1, "the rest": 2}, "shares_within_0.3_eV_of_the_conduction_band_bottom_percent": {"Bi 6p": 57, "Se 4p": 20, "Tm 5d": 1, "the rest": 22}, "shares_of_the_highest_filled_state_percent": {"Se 4p": 86, "Bi 6s": 12, "the rest": 1}, "shares_of_the_lowest_empty_state_percent": {"Bi 6p": 58, "Se 4p": 18, "Tm 5d": 1, "the rest": 22}}, "ground_state": {"method": "r²SCAN", "program": "our DFT code", "energy_above_hull_meV_per_atom": 6, "magnetic_order_without_4f_moments": "none"}, "notes_on_the_results": {"notes": ["Part of Tm 5d lies far down, among the s bands, which pull its lower mark down to −12.4 eV, and can pull its centre too, which comes out at −3.60 eV, so neither is given as a value.", "Part of Bi 6p lies far down, among the s bands, which pull its lower mark down to −10.9 eV, and can pull its centre too, which comes out at −4.11 eV, so neither is given as a value.", "The remaining notes are on the crystal's structure and ground state.", "The ground state's band edges weren't searched for again with spin–orbit coupling, so its gap with that may be too wide."]}, "run_times": {"this_property": ["Our DFT code, r²SCAN single point with density of states (12 atoms, 100 k-points, 900-point k-mesh for the density of states): 48 s on 16 vCPUs (Intel Xeon)."]}}